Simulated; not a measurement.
{"step": "SiCl4* → SiCl3* + Cl*", "face": "Rh(111)", "about": "Part of a network of reactions for the thermal atomic layer deposition of Rh on itself. The slab was cut from the crystal at rev-vdW-DF2's lattice (a = 3.811 Å), and is 6.6 Å thick, with its lowest 50% of atoms held. In rev-vdW-DF2's tests of this slab with Cl, CO and an adatom, a finer k-mesh than the energies' moved an energy of adsorption by up to 0.01 eV (0.6%), a wider cell (where the site was the same) by 0.04 eV (2.1%), and more held layers by 0.06 eV (3.0%), where the percentages are of those energies' mean size. The clean slab has no moment in rev-vdW-DF2, but r²SCAN+rVV10 has a magnetic state that is 3 meV an atom lower, which isn't used.", "method": "Plane-wave PAW DFT in our DFT code. rev-vdW-DF2 made the structures and vibrations, from starts that learned potentials proposed, and r²SCAN+rVV10, optB88-vdW and RPBE are single points on those structures. optB88-vdW is close kin to rev-vdW-DF2, so their agreement shows little, and RPBE has no dispersion, so it binds large fragments too weakly. A star marks what is adsorbed. Each fragment is alone in its cell on a clean face, where a film that grows is crowded and rough. Energies are electronic, with no zero-point energy unless they say so. The slab is Rh64, with its lowest 32 atoms held, in a cell of 1.01 nm² by 25 Å, with a dipole correction. Its k-mesh is 2×2 shifted for structures and 3×3 shifted for energies, which are extrapolated from a Gaussian smearing of 0.2 eV. Each energy had a search for lower electronic states. rev-vdW-DF2's also tested for a magnet, and the other methods have spin only where it found one. Wavenumbers are with the slab held still, so by the reduced mass the stretch of a bond to one of its atoms is too low, by up to about half where that atom is much the lighter. Reactants and products are each at their lowest found, and apart, from runs that aren't among those timed here. For a metal complex that any cycle doses, a whole silane, H2, O2, O3 and N2O, that is only among the forms in which it lands from the gas. Free molecules and solids were relaxed in rev-vdW-DF2 too, in cells and meshes of their own, and each method has one cutoff for them and the slab. Atoms count as bonded within 1.22 times the sum of their covalent radii plus 0.1 Å, and hollows of different stacking aren't told apart.", "search": "The learned potential PET-MAD began 18 scans and 40 guesses with the bonds half made, and refined the lowest, which it also tried at 24 other places. Another learned potential climbed from 32 copies of the lowest tops. DFT tried 1 of the lowest paths, and a lower one may exist. Moves between sites and conformers are taken to be faster than the step. One calculator jumped between all these structures, which is the likely cause of any warning on its trajectory's energy.", "known_errors": ["Against 15 barriers of small molecules on Ru, Rh, Ir and NiAl, derived from measurements (three are those of functionals that match molecular beams, one of them RPBE), the mean absolute error was 0.41 eV (46% of the mean size) in rev-vdW-DF2, 0.50 (55%) in r²SCAN+rVV10, 0.35 (39%) in optB88-vdW and 0.16 (18%) in RPBE. On average rev-vdW-DF2 put the 7 from the gas 0.56 eV (77%) too low, the 5 splittings on the surface 0.29 eV (31%) too low and the 3 recombinations 0.28 eV (22%) too high. In rev-vdW-DF2, 29 differences between them of over 0.2 eV (0.87 on average) were 58% off, and 86% had the right sign. So rev-vdW-DF2 missed our pass mark (0.2 eV and 25%, with differences under 50% off and 85% right in sign). RPBE met it. Trends between faces are barely tested. No measured case had a halogen, a precursor or a large ligand, or was on Mo or a silicide.", "A random 162 steps were searched again on PET-MAD alone, about three times as hard and from another seed. In rev-vdW-DF2 its top was over 0.1 eV lower (about 14% of a typical barrier) in 24, and that much higher in 11. Only 10 of the lower ones were converged saddles that lead to the products, and those were at most 0.5 eV lower.", "As a test of the program alone, VASP made r²SCAN+rVV10 single points on the same structures for 1099 steps of smaller fragments without spin. Its barriers differed from our DFT code's by a mean 0.004 eV (0.6% of their mean size), and by at most 0.03."], "outcome": "The top is a saddle that was converged on DFT's forces, with a negative curvature along its mode. DFT relaxations from its two sides gave the structures before and after it. Those could stop at 0.05 eV/Å, so either may be a shelf and no true minimum. The saddle's mode hardly changes the reacting Si–Cl distance, so it's mainly another motion, such as a turn, a slide or an approach to the slab.", "top_above_the_reactants_eV": {"rev-vdW-DF2": 0.29, "r²SCAN+rVV10": 0.25, "optB88-vdW": 0.38, "RPBE": 0.66, "range": "0.41 eV, 104% of their mean size (0.13 eV without RPBE)"}, "top_above_the_free_molecule_eV": {"rev-vdW-DF2": -0.26, "r²SCAN+rVV10": -0.54, "optB88-vdW": -0.27, "RPBE": 1.2, "range": "1.74 eV, 307% of their mean size (0.28 eV without RPBE)", "signs": "differ, but only by RPBE's"}, "reaction_energy_eV": {"rev-vdW-DF2": -1.85, "r²SCAN+rVV10": -2.08, "optB88-vdW": -1.68, "RPBE": -1.32, "range": "0.76 eV, 44% of their mean size (0.40 eV without RPBE)", "signs": "agree"}, "rates": {"about": "By transition-state theory, at kT/h over the highest in free energy of the top and the two sides, with no tunnelling, diffusion or count of equivalent paths. Where two fragments meet, a constant is per site, and is to be multiplied by both coverages. The adsorbate's atoms vibrate harmonically on a rigid slab, with imaginary modes and those under 50 cm⁻¹ raised to that, which understates the entropy of what is loosely bound.", "°C": [200, 300, 400], "forward": {"rev-vdW-DF2_zero_point_change_to_the_top_eV": -0.02, "rev-vdW-DF2_prefactor_over_the_top_at_300_°C_per_s": "1.3e+12", "log10_rate_constant_per_s": {"rev-vdW-DF2": [9.2, 9.7, 10.1], "r²SCAN+rVV10": [9.6, 10.1, 10.4], "optB88-vdW": [8.3, 9.0, 9.4], "RPBE": [5.3, 6.5, 7.3], "range": [4.3, 3.6, 3.1], "range_without_RPBE": [1.3, 1.1, 1.0]}}, "backward": {"rev-vdW-DF2_zero_point_change_to_the_top_eV": 0.0, "rev-vdW-DF2_prefactor_over_the_top_at_300_°C_per_s": "5.7e+12", "log10_rate_constant_per_s": {"rev-vdW-DF2": [-10.0, -6.0, -3.2], "r²SCAN+rVV10": [-12.0, -7.7, -4.7], "optB88-vdW": [-9.1, -5.3, -2.6], "RPBE": [-8.3, -4.7, -2.1], "range": [3.7, 3.0, 2.6], "range_without_RPBE": [2.9, 2.4, 2.1]}}, "from_the_gas": {"about": "Of an ideal gas that is trapped at every collision, and then either leaves or takes this step, on 15 sites a nm².", "collisions_per_site_and_s_at_10_Pa": [6200.0, 5600.0, 5200.0], "log10_chance_per_collision": {"rev-vdW-DF2": [-1.2, -1.4, -1.6], "r²SCAN+rVV10": [0.0, 0.0, -0.1], "optB88-vdW": [-1.0, -1.3, -1.5], "RPBE": [-16.7, -14.3, -12.5], "range": [16.7, 14.3, 12.4], "range_without_RPBE": [1.2, 1.4, 1.5]}}}, "in_rev-vdW-DF2": {"apart": {"SiCl4*": "Cl to 1 Rh", "Cl*": "Cl to 3 Rh", "SiCl3*": "Cl to 1 Rh (×2); Si to 3 Rh"}, "along_the_path": {"before": {"eV_against_the_top_on_the_structures_mesh": -0.28, "parting_Si2–Cl5_Å": 2.04, "bonded": "no bond to the slab"}, "top": {"eV_against_the_top_on_the_structures_mesh": 0.0, "parting_Si2–Cl5_Å": 2.09, "bonded": "Si to 1 Rh; Cl to 1 Rh (×3)"}, "after": {"eV_against_the_top_on_the_structures_mesh": -2.05, "parting_Si2–Cl5_Å": 4.07, "bonded": "Si to 3 Rh; Cl to 1 Rh (×2); Cl to 3 Rh"}}, "at_the_top": {"bonds_to_the_slab_Å": {"Si2–Rh(s)": [2.96], "Cl3–Rh(s)": [2.52], "Cl4–Rh(s)": [2.51], "Cl5–Rh(s)": [2.52]}, "own_bonds_Å": {"Cl1–Si2": 2.07, "Si2–Cl3": 2.08, "Si2–Cl4": 2.09, "Si2–Cl5": 2.09}, "bader_charge_e": -0.03, "bader_charges_e": {"Cl1": -0.71, "Si2": 2.66, "Cl3": -0.66, "Cl4": -0.66, "Cl5": -0.66}, "work_function_eV": {"clean": 5.43, "with_it": 4.86}, "d_band_centre_of_the_bonded_atoms_when_clean_eV": -1.77, "largest_move_of_a_slab_atom_Å": 0.2, "wavenumbers_cm-1": "105i 41 45 48 58 82 124 132 162 203 203 313 498 509 516", "structure_Å": "Cl1 0.00 0.00 5.01; Si2 0.02 0.00 2.94; Cl3 1.84 -0.93 2.55; Cl4 0.12 2.04 2.54; Cl5 -1.75 -1.03 2.54; Rh(s) -0.94 -0.55 0.20; Rh(s) 1.79 -0.59 0.06; Rh(s) 0.40 1.82 0.05"}}, "notes": ["SiCl4* is taken as it lands from the gas, with no full bond from its Si to the slab. A form with one may be much lower, and may be the one in which it lands on another face.", "In RPBE the reactant lies above the free molecule at this structure, so that method's rates here mean little."], "run_times": ["a search for a fragment's poses with the learned potential PET-MAD (69 atoms): 335 s on 16 vCPUs (AMD EPYC).", "a search for a step's saddles with the learned potential PET-MAD (69 atoms): 2,240 s on 16 vCPUs (Intel Xeon).", "rev-vdW-DF2 search for a saddle and its ends in our DFT code, with the learned potential PET-MAD choosing the steps (69 atoms): 472 s on 16 vCPUs (AMD EPYC).", "rev-vdW-DF2 relaxation of a slab in our DFT code (64 atoms): 27 s on 16 vCPUs (AMD EPYC).", "rev-vdW-DF2 single point on a slab in our DFT code, with a search for lower electronic states, 3 runs (64 to 69 atoms): 18 to 1,011 s each on 16 vCPUs (AMD EPYC, Intel Xeon).", "r²SCAN+rVV10 single point on a slab in our DFT code, with a search for lower electronic states, 2 runs (64 to 69 atoms): 101 to 206 s each on 16 vCPUs (AMD EPYC, Intel Xeon).", "optB88-vdW single point on a slab in our DFT code, with a search for lower electronic states, 2 runs (64 to 69 atoms): 40 to 47 s each on 16 vCPUs (AMD EPYC).", "RPBE single point on a slab in our DFT code, with a search for lower electronic states, 2 runs (64 to 69 atoms): 29 to 40 s each on 16 vCPUs (AMD EPYC).", "searches for saddles and their ends with a learned potential, and not DFT (69 atoms): 14 s on one shared H100.", "rev-vdW-DF2 force constants of an adsorbate by finite differences in our DFT code (69 atoms): 346 s on 16 vCPUs (AMD EPYC)."]}